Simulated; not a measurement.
{"formula": "GaAl2Sb3", "space_group": "Cc", "property": "a calculation that gave no result", "of": {"calculation": "a switching path"}, "method": {"name": "a switching path, for the crystal as relaxed in r²SCAN+rVV10", "program": "The DFT code for the ground state"}, "notes": ["The remaining notes are on the crystal's structure and ground state.", "The gap in r²SCAN+rVV10 is typically 20 to 30% too narrow, by our tests.", "With spin–orbit coupling a gap in r²SCAN+rVV10 is usually too narrow, so it needn't be nearer the real one than the gap without."], "structure": {"cell": {"a": 7.518, "b": 13.024, "c": 7.519, "beta": 109.38}, "sites": [["Ga", "4a", 0, 0.0828, 0], ["Al", "4a", -0.0003, 0.2496, 0.5], ["Al", "4a", 0.0005, 0.4165, 1.0003], ["Sb", "4a", 0.1244, 0.0826, 0.3736], ["Sb", "4a", 0.1244, 0.2489, 0.8752], ["Sb", "4a", 0.1266, 0.4166, 0.3756]], "relaxed_in": "r²SCAN+rVV10", "starting_structure": "a calculated one from the Alexandria database"}, "ground_state": {"method": "r²SCAN+rVV10", "program": "dft", "energy_above_hull_meV_per_atom": 3, "magnetic_order": "none"}, "notes_on_the_results": {"notes": ["The polarisation would be the change from a reference, a non-polar structure halfway to the reversed crystal, and each one that DFT was given couldn't be relaxed, or changed too far as it relaxed. The search found only far references, which take a large shear, or a shift of over 1.2 Å for some atom or 0.56 Å as a root mean square. A real crystal may well not switch by so long a route. Of six far references that were found, DFT was given only the two that a learned potential, PET-OMat, chose after relaxing each itself. No value here is the potential's."]}, "run_times": {"this_calculation": ["The learned potential PET-OMat, screening of polarisation-switching paths (12 atoms, 6 paths): 28 s on 4 vCPUs (Intel Xeon).", "r²SCAN+rVV10 relaxation, 8 runs (12 atoms): from 14 s (3×3×3 k-mesh, 15 steps) to 50 s (336 k-points, 5 steps) on 16 vCPUs (AMD EPYC), summing to 3.8 min.", "r²SCAN+rVV10 single point (12 atoms, 288 k-points): 15 s on 16 vCPUs (AMD EPYC).", "Together these used 66 vCPU-minutes."]}}